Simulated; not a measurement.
{"formula": "CsLiN2H4S2O6", "space_group": "P-1", "property": "spin–orbit splittings at the band edges", "method": {"name": "r²SCAN with spin–orbit coupling", "program": "dft", "known_error": "In our tests on 11 semiconductors with no atom heavier than tellurium, r²SCAN's split-off energies were typically 5% under the measured ones (in Carrier and Wei, arXiv:cond-mat/0403409), while its gaps are usually too narrow, and its spin splittings have had only one test against measurement (Sakano et al., arXiv:1205.3005)."}, "notes": ["The bands, and so the gap, were made self-consistent with spin–orbit coupling, with no atom moved.", "The crystal has an inversion, which with time reversal keeps every level twofold, so no band's spins are split.", "Coordinates of k are in the reciprocal axes of the conventional cell.", "The remaining notes are on the crystal's structure and ground state.", "The gap in r²SCAN is typically 20 to 30% too narrow, by our tests."], "values": {"r²SCAN_gap_without_the_coupling_eV": 6.18, "r²SCAN_gap_with_the_coupling_eV": 6.18, "valence_top_at": "zone-boundary point k = (0, 0.5, 0.5)", "conduction_bottom_at": "Γ", "valence_spin_splitting_meV": 0, "valence_spin_splitting_coefficient_α_eV_Å": 0, "conduction_spin_splitting_meV": 0, "conduction_spin_splitting_coefficient_α_eV_Å": 0}, "structure": {"cell": {"a": 5.524, "b": 7.889, "c": 9.917, "alpha": 75.34, "beta": 76.34, "gamma": 87.4}, "sites": [["Cs", "2i", 0.1919, 0.2514, 0.0885], ["Li", "2i", 0.3537, 0.1123, 0.7092], ["N", "2i", 0.1352, 0.605, 0.3489], ["N", "2i", 0.1507, 0.8444, 0.5512], ["H", "2i", 0.0224, 0.4655, 0.6391], ["H", "2i", 0.1099, 0.7731, 0.4857], ["H", "2i", 0.1926, 0.9708, 0.4945], ["H", "2i", 0.2827, 0.5244, 0.3606], ["S", "2i", 0.1976, 0.7429, 0.1882], ["S", "2i", 0.3941, 0.7595, 0.6127], ["O", "2i", 0.0237, 0.1481, 0.8138], ["O", "2i", 0.2439, 0.6482, 0.0764], ["O", "2i", 0.3234, 0.5784, 0.6866], ["O", "2i", 0.3858, 0.2271, 0.507], ["O", "2i", 0.4173, 0.8417, 0.1849], ["O", "2i", 0.4265, 0.867, 0.708]], "relaxed_in": "r²SCAN", "starting_structure": "a measured one from the Crystallography Open Database"}, "ground_state": {"method": "r²SCAN", "program": "dft", "energy_above_hull_meV_per_atom": 73, "magnetic_order": "none"}, "notes_on_the_results": {"notes": ["Without the coupling, neither edge is a threefold level that lies clear of the other bands, so no split-off energy is given."]}, "run_times": {"this_property": ["r²SCAN+SOC single point with band energies (32 atoms, 24 k-points, with a search for the band edges over many further k-points): 24 s on 16 vCPUs (AMD EPYC)."]}}